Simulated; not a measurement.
{"formula": "Y4NiAl", "space_group": "F-43m", "property": "optical response and colour of a metal", "method": {"name": "r²SCAN", "program": "dft", "known_error": "In our tests on 21 metals, its reflectance near 633 nm missed the measured one by 4 percentage points in the median, but by 19 to 28 in copper, TiN and AuAl₂, and in an earlier test by 38 in VN."}, "notes": ["The spectrum is that of independent particles, without local fields or spin–orbit coupling. The free electrons' damping isn't calculated, but taken as 0.1 eV. The transitions between bands are smeared by 0.1 eV, and their lifetimes, which would smooth peaks and dips, are left out.", "A reflectance is a flat surface's at normal incidence, and the colour is that of its mirror reflection in daylight. They and ε are means over polarisations. The film is free-standing and has that mean ε, and the sunlight is AM1.5G. The sphere is far smaller than the wavelength, and a value for a range is a mean over photon energy. The dip is the lowest clear local minimum from 390 to 750 nm, and its place is only rough.", "The lowest plasmon is taken as the first energy at which ε₁ rises through zero with an ε₂ under 2, or under 5 if that zero is sharp. The strongest peak of energy loss can lie far higher. Over 8 eV ε₁ often grazes zero, so the plasmon can be many eV wide, and another zero could have counted. Its energy hasn't been tested against measurement."], "structure": {"cell": {"a": 13.428}, "sites": [["Y", "16e", 0.1006, 0.1006, 0.1006], ["Y", "24f", 0.3129, 0, 0], ["Y", "24g", 0.5589, 0.25, 0.25], ["Ni", "16e", 0.8927, 0.8927, 0.8927], ["Al", "16e", 0.3272, 0.3272, 0.3272]], "relaxed_in": "r²SCAN", "starting_structure": "a guess, made by putting other elements into another crystal's structure, and relaxing or resizing it with learned potentials"}, "values": {"unscreened_plasma_energy_of_free_electrons_eV": 1.61, "lowest_plasmon_eV": 12.58, "interband_onset_eV": null, "reflectance_percent": {"450 nm": 56, "550 nm": 55, "633 nm": 52, "650 nm": 52}, "permittivity_at_633_nm": {"ε1": 1.9, "ε2": 20}, "dip_in_reflectance": {"wavelength_nm": 670, "reflectance_percent": 52}, "interband_ε2": {"0.5 eV": 64, "0.75 eV": 40, "1 eV": 35, "1.25 eV": 26, "1.5 eV": 23, "2 eV": 20, "3 eV": 12, "5 eV": 6.6}, "colour_CIELAB": {"L*": 79, "a*": -2, "b*": -1, "C*": 3}, "sunlight_absorbed_by_an_opaque_piece_percent": 43, "daylight_through_a_10_nm_film_percent": 22, "absorption_of_a_small_sphere_in_water_um2_per_um3": {"400 to 700 nm": 16, "700 to 1350 nm": 5.8}, "mean_interband_ε2_from_800_to_2500_nm": 35}, "ground_state": {"method": "r²SCAN", "program": "dft", "energy_above_hull_meV_per_atom": 0, "magnetic_order": "none"}, "notes_on_the_results": {"notes": ["The mean ε₁ first rises through zero at 0.78 eV, but with an ε₂ of 40 that is too damped to count as a plasmon. The lowest zero that is sharp, or has little loss, is the plasmon at 12.58 eV.", "The mean ε₂ of the transitions between bands is already over 1 at 0.3 eV, the lowest energy that is looked at, so no onset is given. A clear window, in which it stays under 1 just above the plasmon, is looked for only where the plasmon lies under 5 eV.", "The absorption of a small sphere of it in water has no strong, clear peak between 0.5 and 5 eV, but rises to 76 μm² per μm³ by 5 eV. The sphere's plasmon needs ε₁ near −3.5 and a small ε₂."]}, "run_times": {"this_property": ["r²SCAN single point with independent-particle optics (24 atoms, 5×5×5 k-mesh, 398 bands, k·p interpolation between the k-points): 5.0 min on 4 vCPUs (Intel Xeon)."]}}